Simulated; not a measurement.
{"formula": "Zr3Ni2Si3", "space_group": "Cmcm", "property": "electric field gradients and quadrupole couplings", "method": {"name": "r²SCAN", "program": "our DFT code", "known_error": "In our tests on 74 crystals, 83 quadrupole couplings of various elements lay typically 10% from the measured ones, and within 25% four times in five, though small ones can be far off."}, "notes": ["The gradients are for atoms at rest. Vzz is the tensor's principal value of largest size. A coupling is the size of eQVzz/h, for the isotope's tabulated quadrupole moment Q (Stone, IAEA, INDC(NDS)-0833, 2021). A site's number counts its element's sites in the structure's order.", "The gradient at Ni is less sure than the known error says. In our repeats of gradients over 0.3 × 10²¹ V/m² that passed our other checks, our DFT code's and VASP's sizes differed by over a quarter at 17 of 48 sites of Ni and 12 of 44 of Ir, against 4% of all others."], "caution": "Some of these results are doubtful; see the notes after them.", "values": {"sites": {"Zr1": {"Vzz_1e21_V_per_m2": 3.34, "asymmetry": 0.44, "isotope": "91Zr", "quadrupole_coupling_size_MHz": 14.2, "highest_NQR_line_MHz": 4.12}, "Zr2": {"Vzz_1e21_V_per_m2": 2.54, "asymmetry": 0.7, "isotope": "91Zr", "quadrupole_coupling_size_MHz": 10.8, "highest_NQR_line_MHz": 3.0}, "Ni": {"Vzz_1e21_V_per_m2": 1.58, "asymmetry": 0.09, "Vzz_axis": "along c", "isotope": "61Ni", "quadrupole_coupling_size_MHz": 6.19, "highest_NQR_line_MHz": 3.1}, "Si1": {"Vzz_1e21_V_per_m2": -1.84, "asymmetry": 0.18}, "Si2": {"Vzz_1e21_V_per_m2": 2.9, "asymmetry": 0.17}}}, "structure": {"cell": {"a": 3.855, "b": 9.928, "c": 13.009}, "sites": [["Zr", "4c", 0, 0.1339, 0.25], ["Zr", "8f", 0, 0.4254, 0.117], ["Ni", "8f", 0, 0.2815, 0.5866], ["Si", "4c", 0, 0.8367, 0.25], ["Si", "8f", 0, 0.1119, 0.0407]], "relaxed_in": "r²SCAN", "starting_structure": "a calculated one from the Open Quantum Materials Database"}, "ground_state": {"method": "r²SCAN", "program": "our DFT code", "energy_above_hull_meV_per_atom": 0, "magnetic_order": "none"}, "notes_on_the_results": {"notes": ["Among the atoms of Ni, Vzz lies along 2 different directions.", "By Löwdin's projections, Ni's d orbitals hold 8.86 electrons, and dxy + dx²−y² − (dxz + dyz)/2 − dz² is −0.01, with z along the axis of Vzz. These counts move charge from anions to cations, so they compare only between sites with like neighbours, and to about 0.03 electron. A positive imbalance makes Vzz more positive, but uneven p orbitals, which aren't counted, often outweigh it.", "At Zr1, Zr2, Si1 and Si2, a coarser mesh of k-points may change the gradient by up to a quarter, or by 0.04 × 10²¹ V/m² where it is small."]}, "run_times": {"this_property": ["Our DFT code, r²SCAN single point with electric field gradients, 2 runs (16 atoms): 13 s (450 k-points) and 22 s (864 k-points) on 16 vCPUs (AMD EPYC).", "Our DFT code, r²SCAN single point (16 atoms, 450 k-points): 21 s on 16 vCPUs (AMD EPYC).", "Together these used 15 vCPU-minutes."]}}